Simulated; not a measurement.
{"step": "Al(iPr-amd)(CH3)* → Al(iPr-amd)* + CH3*", "abbreviations": {"iPr-amd": "N,N'-diisopropylacetamidinate, C8H17N2"}, "face": "θ-CuAl₂(101)", "about": "Part of a network of reactions for the thermal atomic layer deposition of CuAl2 on itself. The slab was cut from the crystal at rev-vdW-DF2's lattice (a = 6.044, c = 4.870 Å), and is 6.3 Å thick, with its lowest 42% of atoms held and Al and Cu outermost. In rev-vdW-DF2 its surface energy is 20% above that of the lowest face that was tried, (001), at chemical potentials midway between those of the film's equilibria with its two neighbouring solids. In rev-vdW-DF2's tests of this slab with Cl, CO and an adatom, a finer k-mesh than the energies' moved an energy of adsorption by up to 0.03 eV (2.5%), a wider cell (where the site was the same) by 0.01 eV (1.1%), and more held layers by 0.11 eV (10.4%), where the percentages are of those energies' mean size. By rev-vdW-DF2's static energies this ending would take up more Al even at the film's Al-poor limit, so a lone fragment here binds to a face that would probably be partly covered. The film is taken to be this form of the crystal, though it may grow in another, or be amorphous.", "method": "Plane-wave PAW DFT in our DFT code. rev-vdW-DF2 made the structures and vibrations, from starts that learned potentials proposed, and r²SCAN+rVV10, optB88-vdW and RPBE are single points on those structures. optB88-vdW is close kin to rev-vdW-DF2, so their agreement shows little, and RPBE has no dispersion, so it binds large fragments too weakly. A star marks what is adsorbed. Each fragment is alone in its cell on a clean face, where a film that grows is crowded and rough. Energies are electronic, with no zero-point energy unless they say so. The slab is Al64Cu32, with its lowest 40 atoms held, in a cell of 1.88 nm² by 25 Å, with a dipole correction. Its k-mesh is 2×2 shifted for structures and 2×2 shifted for energies, which are extrapolated from a Gaussian smearing of 0.2 eV. Each energy had a search for lower electronic states. rev-vdW-DF2's also tested for a magnet, and the other methods have spin only where it found one. Wavenumbers are with the slab held still, so by the reduced mass the stretch of a bond to one of its atoms is too low, by up to about half where that atom is much the lighter. Reactants and products are each at their lowest found, and apart, from runs that aren't among those timed here. Atoms count as bonded within 1.22 times the sum of their covalent radii plus 0.1 Å, and hollows of different stacking aren't told apart.", "search": "The learned potential PET-MAD began 18 scans and 40 guesses with the bonds half made, and refined the lowest, which it also tried at 24 other places. Another learned potential climbed from 32 copies of the lowest tops. DFT tried 3 of the lowest paths, and a lower one may exist. Moves between sites and conformers are taken to be faster than the step. One calculator jumped between all these structures, which is the likely cause of any warning on its trajectory's energy.", "known_errors": ["Against 15 barriers of small molecules on Ru, Rh, Ir and NiAl, derived from measurements (three are those of functionals that match molecular beams, one of them RPBE), the mean absolute error was 0.41 eV (46% of the mean size) in rev-vdW-DF2, 0.50 (55%) in r²SCAN+rVV10, 0.35 (39%) in optB88-vdW and 0.16 (18%) in RPBE. On average rev-vdW-DF2 put the 7 from the gas 0.56 eV (77%) too low, the 5 splittings on the surface 0.29 eV (31%) too low and the 3 recombinations 0.28 eV (22%) too high. In rev-vdW-DF2, 29 differences between them of over 0.2 eV (0.87 on average) were 58% off, and 86% had the right sign. So rev-vdW-DF2 missed our pass mark (0.2 eV and 25%, with differences under 50% off and 85% right in sign). RPBE met it. Trends between faces are barely tested. No measured case had a halogen, a precursor or a large ligand, or was on Mo or a silicide.", "In all 26 whole reactions that were checked against tabulated enthalpies (of metal halides, carbonyls and RuO₄), all four methods put the way from the gaseous precursor to the film too far uphill, by a mean 1.6 to 1.9 eV a molecule (47% to 57% of the mean size). Their spread doesn't show this error, and how it's shared among the steps is unknown.", "A random 162 steps were searched again on PET-MAD alone, about three times as hard and from another seed. In rev-vdW-DF2 its top was over 0.1 eV lower (about 14% of a typical barrier) in 24, and that much higher in 11. Only 10 of the lower ones were converged saddles that lead to the products, and those were at most 0.5 eV lower.", "As a test of the program alone, VASP made r²SCAN+rVV10 single points on the same structures for 1099 steps of smaller fragments without spin. Its barriers differed from our DFT code's by a mean 0.004 eV (0.6% of their mean size), and by at most 0.03."], "outcome": "The top is a saddle that was converged on DFT's forces, with a negative curvature along its mode. DFT relaxations from its two sides gave the structures before and after it. Those could stop at 0.05 eV/Å, so either may be a shelf and no true minimum.", "top_above_the_reactants_eV": {"rev-vdW-DF2": 0.62, "r²SCAN+rVV10": 0.56, "optB88-vdW": 0.64, "RPBE": 0.17, "range": "0.47 eV, 94% of their mean size (0.08 eV without RPBE)"}, "reaction_energy_eV": {"rev-vdW-DF2": 0.34, "r²SCAN+rVV10": 0.41, "optB88-vdW": 0.4, "RPBE": -0.17, "range": "0.58 eV, 176% of their mean size (0.07 eV without RPBE)", "signs": "differ, but only by RPBE's"}, "rates": {"about": "By transition-state theory, at kT/h over the highest in free energy of the top and the two sides, with no tunnelling, diffusion or count of equivalent paths. Where two fragments meet, a constant is per site, and is to be multiplied by both coverages. The adsorbate's atoms vibrate harmonically on a rigid slab, with imaginary modes and those under 50 cm⁻¹ raised to that, which understates the entropy of what is loosely bound.", "°C": [200, 300, 400], "forward": {"rev-vdW-DF2_zero_point_change_to_the_top_eV": -0.01, "rev-vdW-DF2_prefactor_over_the_top_at_300_°C_per_s": "2.6e+13", "log10_rate_constant_per_s": {"rev-vdW-DF2": [6.9, 8.0, 8.9], "r²SCAN+rVV10": [7.4, 8.5, 9.3], "optB88-vdW": [6.6, 7.9, 8.7], "RPBE": [11.6, 12.0, 12.2], "range": [5.0, 4.1, 3.5], "range_without_RPBE": [0.8, 0.6, 0.6]}}, "backward": {"rev-vdW-DF2_zero_point_change_to_the_top_eV": 0.01, "rev-vdW-DF2_prefactor_over_the_top_at_300_°C_per_s": "2.3e+12", "log10_rate_constant_per_s": {"rev-vdW-DF2": [9.4, 9.9, 10.2], "r²SCAN+rVV10": [10.7, 11.0, 11.2], "optB88-vdW": [9.7, 10.2, 10.5], "RPBE": [8.7, 9.3, 9.8], "range": [2.0, 1.7, 1.4], "range_without_RPBE": [1.3, 1.1, 1.0]}}}, "in_rev-vdW-DF2": {"apart": {"Al(iPr-amd)(CH3)*": "Al to 1 Al and 1 Cu; N to 1 Al", "Al(iPr-amd)*": "Al to 3 Al and 1 Cu", "CH3*": "C to 1 Al"}, "along_the_path": {"before": {"eV_against_the_top_on_the_structures_mesh": -0.01, "parting_Al1–C2_Å": 2.26, "bonded": "Al to 1 Al and 1 Cu; C to 1 Al"}, "top": {"eV_against_the_top_on_the_structures_mesh": 0.0, "parting_Al1–C2_Å": 2.53, "bonded": "Al to 1 Al and 1 Cu; C to 1 Al"}, "after": {"eV_against_the_top_on_the_structures_mesh": -0.25, "parting_Al1–C2_Å": 3.69, "bonded": "Al to 1 Al and 1 Cu; C to 1 Al"}}, "at_the_top": {"bonds_to_the_slab_Å": {"Al1–Cu(s)": [2.26], "Al1–Al(s)": [2.8], "C2–Al(s)": [2.06]}, "own_bonds_Å": {"Al1–C2": 2.53, "Al1–C10": 2.34, "C6–C10": 1.5, "Al1–N11": 1.92, "C10–N11": 1.35, "N11–C12": 1.46, "C12–C14": 1.53, "C12–C18": 1.53, "Al1–N22": 1.91, "C10–N22": 1.34, "N22–C23": 1.46, "C23–C25": 1.53, "C23–C29": 1.53}, "bader_charge_e": 0.35, "bader_charges_e": {"Al1": 2.02, "C2": -0.8, "C6": 0.02, "C10": 0.96, "N11": -1.37, "C12": 0.39, "C14": 0.02, "C18": 0.02, "N22": -1.37, "C23": 0.38, "C25": 0.03, "C29": 0.02}, "work_function_eV": {"clean": 4.58, "with_it": 3.44}, "d_band_centre_of_the_bonded_atoms_when_clean_eV": -3.3, "largest_move_of_a_slab_atom_Å": 0.15, "wavenumbers_cm-1": "76i 25 30 39 53 59 67 78 81 95 107 110 148 157 183 212 224 235 238 245 269 276 296 380 405 407 415 437 470 511 549 573 581 609 669 799 823 865 900 901 913 922 924 1005 1011 1075 1107 1116 1122 1149 1158 1214 1243 1293 1314 1327 1342 1348 1349 1351 1356 1369 1370 1399 1404 1425 1426 1430 1431 1438 1442 1447 1450 1453 1461 1490 2871 2885 2914 2925 2929 2932 2937 2943 2960 2985 2992 2998 3005 3007 3008 3014 3016 3017 3019 3082", "structure_Å": "Al1 0.00 0.00 1.81; C2 0.66 -2.44 1.96; H3 0.65 -1.79 2.85; H4 -0.01 -3.28 2.21; H5 1.70 -2.82 1.92; C6 -0.73 1.01 5.43; H7 -0.82 2.11 5.43; H8 0.09 0.75 6.11; H9 -1.66 0.59 5.82; C10 -0.44 0.53 4.04; N11 0.77 0.59 3.47; C12 1.96 1.24 4.02; H13 1.83 1.34 5.11; C14 3.18 0.35 3.75; H15 3.32 0.21 2.67; H16 3.05 -0.64 4.21; H17 4.09 0.81 4.15; C18 2.14 2.63 3.41; H19 2.31 2.56 2.33; H20 1.25 3.26 3.58; H21 3.02 3.14 3.85; N22 -1.33 0.00 3.18; C23 -2.76 -0.25 3.34; H24 -3.09 -0.55 2.33; C25 -3.04 -1.44 4.26; H26 -2.77 -1.23 5.31; H27 -2.47 -2.33 3.93; H28 -4.11 -1.70 4.23; C29 -3.56 1.00 3.71; H30 -3.40 1.32 4.75; H31 -3.31 1.83 3.04; H32 -4.64 0.79 3.59; Cu(s) -0.14 0.33 -0.43; Al(s) 0.31 -2.07 -0.05"}}, "notes": ["Whatever has over nine atoms other than H is in a wider cell than the rest. Each energy is taken against its own cell's clean slab."], "run_times": ["a search for a fragment's poses with the learned potential PET-MAD (128 atoms): 2,221 s on 16 vCPUs (Intel Xeon).", "a search for a step's saddles with the learned potential PET-MAD (128 atoms): 1,762 s on 16 vCPUs (Intel Xeon).", "rev-vdW-DF2 search for a saddle and its ends in our DFT code, with the learned potential PET-MAD choosing the steps, 2 runs (128 atoms): 887 to 1,495 s each on 16 vCPUs (Intel Xeon).", "rev-vdW-DF2 relaxation of a slab in our DFT code (96 atoms): 142 s on 16 vCPUs (Intel Xeon).", "rev-vdW-DF2 single point on a slab in our DFT code, with a search for lower electronic states, 3 runs (96 to 128 atoms): 40 to 403 s each on 16 vCPUs (Intel Xeon).", "r²SCAN+rVV10 single point on a slab in our DFT code, with a search for lower electronic states, 2 runs (96 to 128 atoms): 136 to 174 s each on 16 vCPUs (AMD EPYC, Intel Xeon).", "optB88-vdW single point on a slab in our DFT code, with a search for lower electronic states, 2 runs (96 to 128 atoms): 31 to 111 s each on 16 vCPUs (AMD EPYC, Intel Xeon).", "RPBE single point on a slab in our DFT code, with a search for lower electronic states, 2 runs (96 to 128 atoms): 27 to 58 s each on 16 vCPUs (AMD EPYC, Intel Xeon).", "searches for saddles and their ends with a learned potential, and not DFT (128 atoms): 15 s on one shared H100.", "rev-vdW-DF2 force constants of an adsorbate by finite differences in our DFT code, 6 runs (128 atoms): 691 to 1,793 s each on 16 vCPUs (AMD EPYC, Intel Xeon)."]}